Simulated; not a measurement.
{"material": "amorphous Hf₅₉Zr₄₁ oxynitride with 39% N", "family": "amorphous high-κ oxides", "design": {"base": "Hf", "second": "Zr", "second_percent": 41, "third": null, "third_percent": 0, "fourth": null, "fourth_percent": 0, "nitrogen": 39}, "nominal_atomic_percent": {"Hf": 22.07, "N": 24.41, "O": 38.18, "Zr": 15.33}, "method": "One cell of this glass, which learned potentials quenched from the melt and DFT then relaxed. One cell's values scatter about the glass's. Springs kept the hot anions from pairing. So fast a quench leaves more disorder than a real glass has, and the composition may really crystallise or unmix. VASP then calculated the cells in r²SCAN+rVV10 at one k-point, without spin. A learned potential proposes how the ions follow a strain or a field, and directions in which it slides are pinned. That can leave one cell's modulus a fifth too high. The moduli are Voigt's averages, an upper bound. Neighbours are counted within 1.32 times the cation's usual distance to its three nearest anions, and their means are over the cations. The mean bond length averages each kind of bond's median. The formation energy is from the elements' crystals and molecules, with no correction. The electrons' responses are plain r²SCAN's. The spectrum is of independent electrons on a finer mesh, with the empty bands raised by HSE06's shift. Tauc's line is fitted where α is 30,000 to 200,000 per cm, and no gap is given where it ends well below the cells' lowest transitions. The index is at 633 nm, from ε∞ in a finite field, with that spectrum's dispersion.", "check_against_measurements": {"summary": "Against measurements on dense films and bulk glasses of oxides and oxynitrides, this method's mean error, and its root-mean-square error in a change, were: density 1% low and 5% (45 cases); Young's modulus 18% low and 21% (29 cases); index 1% high and 3% (34 cases); dielectric constant κ 3% low and 37% (76 cases); Tauc gap 13% low and 23% (31 cases, and 1 with no value). Over amorphous materials of all sorts, they were 1% high and 2% for 50 bond lengths, and 1% high and 13% for 53 coordination numbers. No formation energy or thermal conductivity was compared.", "properties": {"density": {"bar": "met", "least_change_taken_as_resolved": "12%"}, "Young's modulus": {"bar": "missed, with an error in a change of 21% (23% among films), against a bar of 11% and 64% for predicting no change", "least_change_taken_as_resolved": "26%"}, "refractive index": {"bar": "missed, with an error in a change of 4.1% among films, against a bar of 3.5% and 19% for predicting no change", "least_change_taken_as_resolved": "7%"}, "dielectric constant κ": {"bar": "missed, with an error in a change of 37% (45% among films), against a bar of 15% and 90% for predicting no change", "least_change_taken_as_resolved": "57%"}, "Tauc gap": {"bar": "missed, with an error in a change of 23%, against a bar of 9% and 39% for predicting no change", "least_change_taken_as_resolved": "26%"}, "mean bond length": {"bar": "missed, with an error in a change of 2.7% among films, against a bar of 2% and 22% for predicting no change", "least_change_taken_as_resolved": "4%"}, "mean coordination number": {"bar": "missed, with an error in a change of 13% (15% among films), against a bar of 10% and 69% for predicting no change", "least_change_taken_as_resolved": "17%"}}}, "known_limit": "In the comparison with measurements, five of nine films with much La or Zr had a calculated κ of 1.6 to 1.8 times the measured one, though two of LaLuO₃ had a third too little. So a rise in κ that comes from adding either may not be real.", "atoms_in_the_cell": {"Hf": 22, "N": 24, "O": 38, "Zr": 15}, "density_g_per_cm3": 8.106, "youngs_modulus_gpa": 165.259, "mean_coordination": 5.973, "mean_bond_length_angstrom": 2.145, "formation_energy_ev_per_atom": -2.882, "static_dielectric_constant": 23.937, "refractive_index": 2.438, "tauc_gap_ev": 3.497, "bulk_modulus_gpa": 145.844, "shear_modulus_gpa": 63.021, "electronic_dielectric_constant": 5.594, "hse06_gap_between_levels_at_gamma_ev": 3.505, "failures": [], "structure_from_the_learned_potential": {"cubic_cell_side_angstrom": 10.843, "positions_angstrom": {"Hf": [[5.856, 7.768, 2.095], [9.952, 3.622, 2.222], [9.631, 4.054, 5.593], [4.214, 4.722, 7.294], [6.805, 10.464, 6.803], [6.259, 3.167, 1.935], [1.995, 3.907, 4.855], [0.337, 1.273, 0.559], [4.861, 2.521, 4.827], [2.953, 8.689, 2.096], [3.416, 1.285, 1.986], [10.709, 8.838, 1.944], [3.287, 7.058, 5.061], [0.314, 6.279, 3.809], [8.878, 1.076, 3.611], [1.057, 5.478, 7.516], [6.723, 2.7, 7.58], [3.846, 5.135, 1.95], [0.354, 8.602, 9.725], [6.381, 5.323, 9.8], [6.359, 5.451, 4.844], [6.192, 0.11, 1.877]], "N": [[6.955, 6.942, 0.419], [7.075, 6.734, 3.281], [6.346, 0.948, 8.625], [6.909, 10.143, 0.06], [4.697, 6.209, 8.862], [2.662, 2.122, 3.915], [10.704, 1.643, 2.53], [10.62, 6.102, 5.969], [10.736, 3.307, 0.193], [7.325, 8.273, 6.149], [5.816, 3.924, 6.172], [10.593, 5.63, 1.714], [1.315, 6.826, 9.167], [7.425, 6.652, 8.489], [2.593, 5.434, 6.188], [0.157, 4.207, 3.955], [4.069, 7.136, 1.185], [2.526, 3.845, 8.686], [7.731, 1.536, 1.789], [5.17, 1.588, 0.311], [5.311, 4.446, 0.574], [5.003, 6.489, 5.945], [5.238, 1.508, 3.065], [5.236, 4.257, 3.466]], "O": [[4.854, 9.578, 6.746], [9.651, 10.032, 3.098], [1.979, 10.542, 2.578], [0.217, 1.577, 8.195], [2.364, 8.309, 6.195], [9.471, 1.223, 10.165], [8.049, 4.363, 1.739], [1.596, 8.198, 0.616], [6.416, 9.22, 8.659], [2.599, 5.207, 0.224], [3.379, 2.901, 6.24], [0.695, 3.523, 6.482], [10.368, 4.887, 8.849], [2.304, 1.407, 0.183], [8.72, 3.012, 7.134], [4.293, 10.086, 1.391], [8.626, 0.033, 7.563], [0.974, 9.771, 8.277], [1.799, 0.317, 6.142], [8.642, 3.064, 4.06], [10.279, 0.997, 5.214], [7.727, 3.337, 9.551], [4.233, 8.141, 3.577], [6.029, 1.375, 6.051], [9.581, 7.492, 3.241], [3.651, 8.975, 9.228], [0.016, 10.117, 0.35], [3.214, 3.257, 1.588], [5.305, 3.647, 8.81], [9.85, 8.892, 5.843], [1.325, 8.036, 3.278], [3.434, 0.786, 8.474], [6.809, 9.361, 2.871], [9.495, 8.35, 8.671], [2.453, 5.642, 3.578], [8.175, 5.475, 5.75], [7.758, 10.719, 4.867], [9.533, 7.932, 0.494]], "Zr": [[5.75, 7.628, 7.537], [3.248, 7.088, 10.057], [7.796, 8.362, 9.964], [5.024, 10.667, 9.697], [9.78, 2.955, 8.99], [8.504, 6.357, 1.745], [8.212, 8.77, 4.354], [2.923, 9.823, 7.332], [3.827, 3.182, 10.376], [0.624, 5.192, 10.714], [1.185, 0.78, 4.118], [2.087, 2.125, 7.688], [10.393, 10.566, 6.881], [8.921, 7.178, 6.963], [7.536, 1.279, 10.415]]}}, "structure_relaxed_by_dft": {"cubic_cell_side_angstrom": 10.852, "positions_angstrom": {"Hf": [[5.874, 7.807, 2.043], [9.964, 3.613, 2.231], [9.64, 4.035, 5.604], [4.23, 4.724, 7.299], [6.796, 10.482, 6.795], [6.263, 3.192, 1.929], [1.988, 3.902, 4.849], [0.335, 1.278, 0.53], [4.865, 2.522, 4.833], [2.958, 8.685, 2.111], [3.404, 1.278, 2.003], [10.738, 8.864, 1.953], [3.29, 7.044, 5.077], [0.318, 6.28, 3.795], [8.875, 1.068, 3.613], [1.056, 5.525, 7.501], [6.727, 2.715, 7.578], [3.844, 5.151, 1.969], [0.344, 8.612, 9.749], [6.402, 5.295, 9.801], [6.373, 5.488, 4.849], [6.198, 0.118, 1.934]], "N": [[6.977, 6.934, 0.406], [7.082, 6.771, 3.26], [6.338, 0.955, 8.615], [6.885, 10.136, 0.077], [4.723, 6.205, 8.858], [2.674, 2.091, 3.945], [10.717, 1.631, 2.502], [10.619, 6.11, 5.974], [10.741, 3.311, 0.186], [7.328, 8.268, 6.146], [5.831, 3.94, 6.17], [10.613, 5.627, 1.726], [1.321, 6.841, 9.19], [7.433, 6.661, 8.495], [2.602, 5.413, 6.185], [0.149, 4.204, 3.962], [4.07, 7.151, 1.167], [2.528, 3.847, 8.708], [7.736, 1.538, 1.795], [5.177, 1.585, 0.309], [5.312, 4.463, 0.574], [4.997, 6.481, 5.973], [5.233, 1.554, 3.053], [5.237, 4.294, 3.469]], "O": [[4.849, 9.605, 6.751], [9.702, 10.051, 3.141], [1.963, 10.534, 2.578], [0.212, 1.582, 8.219], [2.376, 8.248, 6.271], [9.442, 1.233, 10.164], [8.06, 4.375, 1.736], [1.601, 8.244, 0.636], [6.438, 9.237, 8.65], [2.607, 5.207, 0.239], [3.391, 2.914, 6.247], [0.701, 3.534, 6.48], [10.392, 4.89, 8.847], [2.316, 1.425, 0.198], [8.729, 3.018, 7.145], [4.31, 10.098, 1.492], [8.619, 0.029, 7.543], [0.969, 9.77, 8.292], [1.777, 0.289, 6.141], [8.652, 3.058, 4.05], [10.276, 1.029, 5.222], [7.718, 3.369, 9.552], [4.262, 8.061, 3.562], [6.036, 1.392, 6.059], [9.607, 7.505, 3.234], [3.694, 8.956, 9.209], [0.002, 10.134, 0.341], [3.232, 3.263, 1.615], [5.3, 3.638, 8.806], [9.868, 8.913, 5.853], [1.344, 8.032, 3.291], [3.408, 0.78, 8.48], [6.884, 9.362, 2.842], [9.503, 8.376, 8.693], [2.445, 5.623, 3.587], [8.196, 5.472, 5.724], [7.73, 10.726, 4.847], [9.547, 7.943, 0.505]], "Zr": [[5.736, 7.645, 7.552], [3.271, 7.075, 10.054], [7.806, 8.38, 9.971], [5.018, 10.693, 9.671], [9.766, 2.966, 9.009], [8.513, 6.368, 1.736], [8.233, 8.767, 4.349], [2.901, 9.826, 7.345], [3.816, 3.173, 10.397], [0.629, 5.2, 10.719], [1.165, 0.768, 4.113], [2.084, 2.146, 7.691], [10.404, 10.594, 6.894], [8.917, 7.191, 6.981], [7.51, 1.251, 10.436]]}}, "run_times": ["melt and quench on the learned potential PET-MAD-S 1.6 (with VASP's single points, to correct its pressure), 6 runs (96 to 99 atoms): 4,544 to 10,945 s each on 4 vCPUs (AMD EPYC).", "r²SCAN+rVV10 relaxation in VASP, 6 runs (96 to 99 atoms): 366 to 1,463 s each on 16 vCPUs (AMD EPYC, Intel Xeon).", "r²SCAN response to a field in VASP, 4 runs (96 to 99 atoms): 1,810 to 2,724 s each on 16 vCPUs (AMD EPYC).", "r²SCAN+rVV10 force constants in VASP, 4 runs (96 to 99 atoms): 843 to 1,056 s each on 16 vCPUs (AMD EPYC, Intel Xeon).", "r²SCAN+rVV10 elastic constants in VASP, 6 runs (96 to 99 atoms): 969 to 1,775 s each on 16 vCPUs (AMD EPYC, Intel Xeon).", "HSE06 levels in VASP, 4 runs (96 to 99 atoms): 244 to 352 s each on 16 vCPUs (AMD EPYC, Intel Xeon).", "r²SCAN optical spectrum in VASP, 4 runs (96 to 99 atoms): 443 to 992 s each on 16 vCPUs (AMD EPYC)."]}